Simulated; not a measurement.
{"formula": "HfIrGa", "space_group": "Pnma", "property": "plasma frequency and Fermi velocity", "method": {"name": "r²SCAN", "program": "The DFT code and BoltzTraP2 26.3.1", "known_error": "In our tests on 28 metals, its plasma frequencies missed the measured ones by 13% in the median and were mostly too high, most of all in the magnets Fe and FeSn, at 1.7 and 2.6 times the measured."}, "notes": ["BoltzTraP2 interpolated the bands from 440 irreducible k-points. The sums over the Fermi surface are at 300 K, without spin–orbit coupling. The plasma frequency is Drude's, unscreened. All electrons are taken to have one mean free path λ, which isn't calculated. Correlations that make electrons heavier are left out."], "structure": {"cell": {"a": 6.378, "b": 4.281, "c": 7.447}, "sites": [["Hf", "4c", 0.015, 0.25, 0.1857], ["Ir", "4c", 0.2502, 0.25, 0.8935], ["Ga", "4c", 0.1531, 0.25, 0.5662]], "relaxed_in": "r²SCAN", "starting_structure": "a calculated one from the Alexandria database"}, "values": {"plasma_frequency_eV": 4.1, "rms_fermi_velocity_1e5_m_per_s": 4.9, "resistivity_times_mean_free_path_1e-16_ohm_m2": 15.1, "lowest_plasma_frequency_eV": 3.17, "highest_plasma_frequency_eV": 4.57, "resistivity_times_mean_free_path_along_best_axis_1e-16_ohm_m2": 11.8, "resistivity_times_mean_free_path_along_worst_axis_1e-16_ohm_m2": 26.1}, "ground_state": {"method": "r²SCAN", "program": "dft", "energy_above_hull_meV_per_atom": 44, "magnetic_order": "none"}, "notes_on_the_results": {"notes": ["The plasma frequency is 4.57 eV along b, 4.43 along a and 3.17 along c, with a root mean square of 4.10. On their own k-mesh, these sums have 0.45 states per eV and atom at the Fermi level.", "The resistivity times λ is 11.8 × 10⁻¹⁶ Ω m² along b, 13.2 along a and 26.1 along c, with a harmonic mean of 15.1.", "The remaining notes are on the crystal's structure and ground state.", "The crystal lies 44 meV per atom above another structure of this formula, one built by analogy with a form of HfRhGa, in space group P-62m."]}, "run_times": {"this_property": ["r²SCAN single point with band energies, 5 runs (12 atoms, 224 k-points): from 17 s (bands at 184 k-points) to 38 s (bands at 320 k-points) on 16 vCPUs, summing to 2.5 min.", "BoltzTraP2, band interpolation and Boltzmann transport, 3 runs (12 atoms, 8 bands): from 4 s (75 irreducible k-points) to 6 s (440 irreducible k-points) on 4 vCPUs (AMD EPYC), summing to 14 s.", "Together these used 40 vCPU-minutes."]}}